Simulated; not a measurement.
{"formula": "SrAu10Al2", "space_group": "Fmmm", "property": "plasma frequency and Fermi velocity", "method": {"name": "r²SCAN", "program": "The DFT code and BoltzTraP2 26.3.1", "known_error": "In our tests on 28 metals, its plasma frequencies missed the measured ones by 13% in the median and were mostly too high, most of all in the magnets Fe and FeSn, at 1.7 and 2.6 times the measured."}, "notes": ["BoltzTraP2 interpolated the bands from 1057 irreducible k-points. The sums over the Fermi surface are at 300 K, without spin–orbit coupling. The plasma frequency is Drude's, unscreened. All electrons are taken to have one mean free path λ, which isn't calculated. Correlations that make electrons heavier are left out."], "values": {"plasma_frequency_eV": 4.66, "rms_fermi_velocity_1e5_m_per_s": 8.01, "resistivity_times_mean_free_path_1e-16_ohm_m2": 19.5, "lowest_plasma_frequency_eV": 4.18, "highest_plasma_frequency_eV": 4.95, "resistivity_times_mean_free_path_along_best_axis_1e-16_ohm_m2": 17.4, "resistivity_times_mean_free_path_along_worst_axis_1e-16_ohm_m2": 23.5}, "structure": {"cell": {"a": 5.529, "b": 12.328, "c": 14.498}, "sites": [["Sr", "4a", 0, 0, 0], ["Au", "8e", 0.25, 0.25, 0], ["Au", "16m", 0, 0.1141, 0.3746], ["Au", "16m", 0, 0.159, 0.1704], ["Al", "8d", 0.25, 0, 0.25]], "relaxed_in": "r²SCAN", "starting_structure": "a calculated one from the Alexandria database"}, "ground_state": {"method": "r²SCAN", "program": "dft", "energy_above_hull_meV_per_atom": 4, "magnetic_order": "none"}, "notes_on_the_results": {"notes": ["The plasma frequency is 4.95 eV along a, 4.80 along b and 4.18 along c, with a root mean square of 4.66. On their own k-mesh, these sums have 0.25 states per eV and atom at the Fermi level.", "The resistivity times λ is 17.4 × 10⁻¹⁶ Ω m² along a, 18.6 along b and 23.5 along c, with a harmonic mean of 19.5."]}, "run_times": {"this_property": ["r²SCAN single point with band energies, 8 runs (13 atoms, 192 k-points): from 15 s (bands at 69 k-points) to 28 s (bands at 529 k-points) on 16 vCPUs (AMD EPYC), summing to 3.3 min.", "BoltzTraP2, band interpolation and Boltzmann transport, 4 runs (13 atoms, 6 bands): from 5 s (69 irreducible k-points) to 13 s (1,057 irreducible k-points) on 4 vCPUs (Intel Xeon), summing to 36 s.", "Together these used 55 vCPU-minutes."]}}